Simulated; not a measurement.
{"formula": "PdSeO3", "space_group": "C2/m", "property": "Seebeck coefficient against doping and temperature", "of": {"carriers": "electrons"}, "method": {"name": "Boltzmann equation at a constant relaxation time, on r²SCAN's bands with spin–orbit coupling and without rVV10", "program": "The DFT code and BoltzTraP2 26.3.1", "known_error": "In our tests on 18 doped crystals with gaps under 1 eV in r²SCAN, it missed 76 measured coefficients by 24 μV/K in the median, and nine in ten by under 100."}, "notes": ["BoltzTraP2 interpolated the bands from 274 k-points that symmetry leaves distinct, and misses further points near the edges by about 1 meV.", "Each mass is that of one parabolic band with as many electrons and the same conductivity or Seebeck coefficient. Those are of the electrons alone, and count the undoped crystal's own among them.", "The values without an axis are for grains of all orientations side by side. In so low a symmetry the axes are the conductivity's principal ones, which are found anew at each doping and temperature.", "While one sign of carrier conducts, the coefficient depends on how the relaxation time changes with energy, and not on its length. The second set of values has scattering in proportion to the density of states, which in doped crystals missed measurements by more, nearly always falling short, and sometimes had the wrong sign.", "The highest power factor is sought among the dopings of 10¹⁷ to 10²¹ per cm³ that give the coefficient the carriers' own sign, and leave the Fermi level within 0.5 eV of the gap.", "Doping only moves the Fermi level in the static crystal's bands, which is crude at 10²¹ per cm³. Phonon drag and polarons are left out, and whether the crystal can be so doped or so heated isn't calculated."], "caution": "Some of these results are doubtful; see the notes after them.", "values": {"net_doping_per_cm3": [1e+18, 1e+19, 1e+20, 1e+21], "seebeck_coefficient_microvolt_per_K": {"300 K": [-566, -369, -180, -41], "600 K": [-567, -447, -252, -77], "900 K": [-175, -358, -290, -106]}, "seebeck_coefficient_with_scattering_by_density_of_states_microvolt_per_K": {"300 K": [-524, -327, -143, -32], "600 K": [-577, -412, -220, -60], "900 K": [-344, -396, -261, -81]}, "seebeck_coefficient_by_axis_microvolt_per_K": {"best conducting": {"300 K": [-569, -372, -183, -41], "600 K": [-615, -450, -255, -77], "900 K": [22, -431, -292, -103]}, "second": {"300 K": [-560, -363, -174, -42], "600 K": [-504, -442, -249, -80], "900 K": [-384, -264, -289, -111]}, "third": {"300 K": [-587, -388, -190, -30], "600 K": [-573, -446, -247, -65], "900 K": [-370, -401, -286, -114]}}, "conductivity_over_relaxation_time_1e18_per_ohm_m_s": {"300 K": [0.024, 0.24, 2.3, 20], "600 K": [0.025, 0.22, 2.2, 19], "900 K": [0.18, 0.28, 2.0, 18]}, "conductivity_over_relaxation_time_by_axis_1e18_per_ohm_m_s": {"best conducting": {"300 K": [0.038, 0.38, 3.8, 34], "600 K": [0.04, 0.36, 3.6, 32], "900 K": [0.28, 0.44, 3.4, 30]}, "second": {"300 K": [0.03, 0.3, 2.8, 23], "600 K": [0.031, 0.26, 2.6, 22], "900 K": [0.24, 0.37, 2.4, 21]}, "third": {"300 K": [0.0039, 0.039, 0.41, 3.0], "600 K": [0.0045, 0.039, 0.39, 2.9], "900 K": [0.026, 0.047, 0.35, 2.8]}}, "undoped_seebeck_coefficient_microvolt_per_K": {"600 K": -194, "900 K": -137}, "undoped_seebeck_coefficient_with_scattering_by_density_of_states_microvolt_per_K": {"600 K": -461, "900 K": -326}, "undoped_seebeck_coefficient_by_axis_microvolt_per_K": {"best conducting": {"600 K": 74, "900 K": 67}, "second": {"600 K": -492, "900 K": -368}, "third": {"600 K": -472, "900 K": -362}}, "undoped_conductivity_over_relaxation_time_1e18_per_ohm_m_s": {"600 K": 0.011, "900 K": 0.18}, "undoped_conductivity_over_relaxation_time_by_axis_1e18_per_ohm_m_s": {"best conducting": {"600 K": 0.017, "900 K": 0.28}, "second": {"600 K": 0.014, "900 K": 0.23}, "third": {"600 K": 0.0017, "900 K": 0.025}}, "undoped_carriers_of_each_sign_per_cm3": {"600 K": 3.2e+17, "900 K": 5.6e+18}, "fermi_level_above_the_conduction_band_bottom_eV": {"300 K": [-0.11, -0.05, 0.02, 0.2], "600 K": [-0.27, -0.15, -0.02, 0.19], "900 K": [-0.31, -0.25, -0.08, 0.17]}, "conductivity_mass_in_electron_masses": {"300 K": [1.2, 1.2, 1.2, 1.4], "600 K": [1.3, 1.3, 1.3, 1.5], "900 K": [1.4, 1.4, 1.4, 1.6]}, "seebeck_mass_in_electron_masses": {"300 K": [1.8, 1.8, 1.7, 1.4], "600 K": [1.6, 1.6, 1.6, 1.3], "900 K": [1.5, 1.5, 1.5, 1.3]}, "highest_power_factor_over_relaxation_time_1e10_W_per_m_K2_s": {"300 K": 7.9, "600 K": 17, "900 K": 24}, "doping_at_that_power_factor_per_cm3": {"300 K": 2e+20, "600 K": 3e+20, "900 K": 4e+20}, "seebeck_coefficient_at_that_power_factor_microvolt_per_K": {"300 K": -146, "600 K": -163, "900 K": -171}, "gap_of_these_bands_eV": 0.72}, "structure": {"cell": {"a": 6.582, "b": 7.082, "c": 7.017, "beta": 117.35}, "sites": [["Pd", "4e", 0.25, 0.25, 0], ["Se", "4i", 0.1691, 0, 0.3556], ["O", "4i", 0.1136, 0, 0.8655], ["O", "8j", 0.2244, 0.3083, 0.7096]], "relaxed_in": "r²SCAN+rVV10", "starting_structure": "a calculated one from the Materials Project"}, "ground_state": {"method": "r²SCAN+rVV10", "program": "dft", "energy_above_hull_meV_per_atom": 7, "magnetic_order": "none"}, "notes_on_the_results": {"notes": ["The undoped crystal's own electrons and holes change the coefficient by 10 μV/K or more up to 10¹⁸ per cm³ at 600 K and up to 10¹⁹ at 900 K, and the second set's often at heavier doping and lower temperature too. Those values hang on the gap, and on giving electrons and holes the same relaxation time. r²SCAN usually makes a gap too narrow. HSE06 gives these bands a gap of 2.18 eV.", "The bands have a gap of 0.72 eV, against a gap of 0.74 eV without spin–orbit coupling.", "Within 0.3 eV of their bottom, the conduction bands have minima at Γ (one valley).", "The undoped values hang on the gap, and the coefficient above all on the assumption that electrons and holes have the same relaxation time. At 300 K the gap is too wide for the sums to give them.", "The remaining notes are on the crystal's structure and ground state.", "In our tests on compounds of Rh, Ir, Pd, Pt or Au with oxygen or a halogen, so narrow a gap in r²SCAN+rVV10 was typically 45 to 65% narrower than HSE06's, which may itself be too wide."]}, "run_times": {"this_property": ["r²SCAN single point, 2 runs (10 atoms): 7 s (64 k-points) and 10 s (288 k-points) on 4 vCPUs (AMD EPYC).", "r²SCAN single point with band energies (10 atoms, 144 k-points, bands at 258 k-points): 8 s on 16 vCPUs (AMD EPYC).", "r²SCAN single point with band energies (10 atoms, 144 k-points, bands at 22 k-points): 7 s on 4 vCPUs (AMD EPYC).", "r²SCAN+SOC single point with band energies, 2 runs (10 atoms, 128 k-points): 18 s (bands at 88 k-points) and 34 s (bands at 210 k-points) on 16 vCPUs (AMD EPYC).", "BoltzTraP2, band interpolation and Boltzmann transport (10 atoms, 7 bands, 274 irreducible k-points): 7 s on 4 vCPUs (AMD EPYC).", "BoltzTraP2, band interpolation and search for valleys (10 atoms, 7 bands, 274 irreducible k-points): 3 s on 4 vCPUs (AMD EPYC).", "Together these used 18 vCPU-minutes."]}}